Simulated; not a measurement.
{"formula": "Ti4Sn2BN", "space_group": "P-3m1", "property": "Mössbauer parameters", "of": {"nucleus": "119Sn"}, "method": {"name": "r²SCAN", "program": "dft", "known_error": "In our tests its isomer shifts missed 27 measured ones by 0.12 mm/s on average, and its splittings were typically a quarter off, and too large for tin(II)."}, "notes": ["The parameters are for atoms at rest. Velocities are for the γ ray of 23.87 keV. The splitting has the sign of eQVzz, for the excited level's tabulated quadrupole moment Q of −132 mb (Stone, IAEA, INDC(NDS)-0833, 2021).", "The isomer shift is against CaSnO₃ or SnO₂, from the density at the nucleus by a straight line that is fitted to the measured shifts of 27 sites. How well it ranks similar crystals hasn't been tested.", "Spin–orbit coupling is left out, which can move the gradients at and beside Sn. In our tests it moved some heavy elements' by next to nothing, and Bi's in Bi₂Se₃ by over half."], "structure": {"cell": {"a": 3.202, "c": 13.675}, "sites": [["Ti", "2d", "1/3", "2/3", 0.0858], ["Ti", "2d", "1/3", "2/3", 0.4244], ["Sn", "2d", "1/3", "2/3", 0.7445], ["B", "1a", 0, 0, 0], ["N", "1b", 0, 0, 0.5]], "relaxed_in": "r²SCAN", "starting_structure": "a calculated one from the Open Quantum Materials Database"}, "values": {"sites": {"Sn": {"isomer_shift_mm_per_s": 2.07, "quadrupole_splitting_mm_per_s": 2.47, "Vzz_1e21_V_per_m2": -29.8, "asymmetry": 0, "Vzz_axis": "along c"}}}, "ground_state": {"method": "r²SCAN", "program": "dft", "energy_above_hull_meV_per_atom": 70, "magnetic_order": "none"}, "notes_on_the_results": {"notes": ["By Löwdin's projections, Sn's valence shell holds 1.47 s and 2.93 p electrons, of which the p orbital along the axis of Vzz holds 1.25 electrons, and the two across it 0.84 each on average. These counts move charge from anions to cations, so they compare only between sites with like neighbours, and to about 0.03 electron. In our tests such counts followed large changes of a gradient, but not always those of about 10%. In a few test crystals an s electron was worth about +3.6 mm/s of shift, and a p electron −0.4."]}, "run_times": {"this_property": ["r²SCAN single point with electric field gradients, 2 runs (8 atoms): 7 s (2,000 k-points) and 10 s (3,528 k-points) on 16 vCPUs (AMD EPYC).", "r²SCAN single point (8 atoms, 900 k-points): 13 s on 4 vCPUs (AMD EPYC).", "Together these used 5.4 vCPU-minutes."]}}